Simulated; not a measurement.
{"formula": "LaHfTaO6", "space_group": "P-31c", "property": "large polarons", "method": {"name": "r²SCAN, by Fröhlich's model and Feynman's solution of it, from the band masses, the Born charges and the vibrations at Γ", "program": "dft", "known_error": "In our tests on six simple semiconductors and halides, the electrons' coupling lay within 20% of the value that follows from measurements in five (listed by Devreese, arXiv:cond-mat/0004497) and was half of it in CuCl (whose measured phonon we took from memory), and holes, edges of d or f bands and compounds of Pb, Bi or Po weren't tested."}, "notes": ["Spin–orbit coupling is left out. Where an edge is made of the levels of Hf or Ta, other than s levels, it can change that carrier's mass severalfold, and the other values change with the mass.", "Masses are in electron masses, at the polar phonons' energy from each band edge, and α is the Fröhlich coupling. The model leaves out short-range forces, which can trap a carrier whatever its α.", "Here k is in the reciprocal vectors of the cell that is given.", "The remaining notes are on the crystal's structure and ground state.", "In a wide-gap oxide of Ti, V, Nb, Ta, Mo or W, the gap in r²SCAN is typically 0 to 15% below the measured edge of absorption, by our tests."], "values": {"electron_frohlich_coupling": 5.03, "electron_polaron_binding_meV": 365, "electron_polaron_mass_m_e": null, "hole_frohlich_coupling": 4.47, "hole_polaron_binding_meV": 328, "hole_polaron_mass_m_e": 8.5, "mean_longitudinal_polar_phonon_meV": 68}, "structure": {"cell": {"a": 5.393, "c": 10.236}, "sites": [["La", "2b", 0, 0, 0], ["Hf", "2c", "1/3", "2/3", 0.25], ["Ta", "2d", "2/3", "1/3", 0.25], ["O", "12i", 0.0122, 0.3745, 0.6424]], "relaxed_in": "r²SCAN", "starting_structure": "a calculated one from the Alexandria database"}, "ground_state": {"method": "r²SCAN", "program": "dft", "energy_above_hull_meV_per_atom": 49, "magnetic_order": "none"}, "notes_on_the_results": {"notes": ["ε∞ is 4.12 and ε₀ is 24.6, and 1/ε∞ − 1/ε₀, as a mean over directions, is 0.202. The longitudinal polar modes that screen most lie between 37 and 85 meV.", "Electrons, at a point near k = (0.66, −0.33, 0.09): the conductivity mass is 3.3, and α uses ⟨√m⟩² = 2.8, over 2 bands. Summed over the polar modes, α is 5.03, and with a mean phonon of 67 meV the length √(ħ/2mω) is 4.5 Å. The polaron is bound by 365 meV, and its mass is 15. With the band's anisotropy, the coupling adds to the polaron's mass, to first order, as α = 5.63 would in a round band. The bands' mixing, which is left out, would make the polaron heavier. By direction and band, the masses run from about 1.6 to 9.5 or more, so one mass stands for them only roughly. The polaron's mass counts as no value, since at so strong a coupling it rises steeply with any error in α, and the carrier may trap itself.", "Holes, at M: the conductivity mass is 2.4, and α uses ⟨√m⟩² = 2.3. Summed over the polar modes, α is 4.47, and with a mean phonon of 69 meV the length √(ħ/2mω) is 4.9 Å. The polaron is bound by 328 meV, and its mass is 8.5. With the band's anisotropy, the coupling adds to the polaron's mass, to first order, as α = 5.01 would in a round band. By direction and band, the masses run from about 1.6 to 9.2 or more, so one mass stands for them only roughly. So heavy a carrier, with so short a length, may really be a small polaron, which this model doesn't describe. Another valley at Γ, 0.07 eV further from the gap, is left out.", "Each band within 0.12 eV of an edge is calculated out to 0.4 Å⁻¹ from it, and interpolated smoothly between the calculated directions. The conductivity mass is from the carriers' mean squared speed in those bands, by Boltzmann's weights. Their kT is set to two fifths of the phonons' energy, so that a parabolic band's current would be carried at that energy.", "For the coupling and the range of masses, a band is taken as a parabola in each direction, which understates α and the polaron's mass where it flattens further out. Where it doesn't reach the phonons' energy, the parabola is fitted where it comes nearest to that, and is rough. In the coupling, a split-off band counts by its Boltzmann factor at 300 K, or is left out if it's over 0.04 eV away and flat in some direction. A polaron's mass is the conductivity mass times the factor that Feynman's whole solution gives for the ellipsoid that best fits its band."]}, "run_times": {"this_property": ["r²SCAN DFPT Γ-point phonons, permittivity and Born charges with their ground state (18 atoms, 48 k-points, further k-points of its own for the field's response): 46 s on 16 vCPUs (Intel Xeon).", "r²SCAN single point with band energies, 2 runs (18 atoms, 48 k-points): 8 s (bands at 98 k-points) and 40 s (bands at 197 k-points) on 16 vCPUs.", "r²SCAN single point with band energies, 5 runs (18 atoms, 48 k-points): from 11 s (bands at 1 k-point) to 12 s (bands at 3 k-points) on 4 vCPUs (Intel Xeon), summing to 59 s.", "r²SCAN single point with band energies (18 atoms, 48 k-points, bands at 169 k-points): 98 s on 4 vCPUs (Intel Xeon).", "Together these used 36 vCPU-minutes."]}}